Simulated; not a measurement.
{"formula": "C10H10N12NiO2", "space_group": "P2_1/c", "property": "magnetic ground state among collinear orders", "method": {"name": "r²SCAN+rVV10", "program": "dft", "known_error": "On insulators without a U in our tests, it told rightly whether a magnet has a net moment or is an antiferromagnet in 124 of 135, missed measured ordered moments by 0.4 μB on average, and gave an order to 9 of 22 that really have none. Its competing phases and elements may have used any of our builds. Put on one zero, their energies agreed within 0.13 meV per atom in nine of ten, but about one magnetic run in fifty ended in another state."}, "notes": ["The moments are spins alone, and a site's is that within a sphere whose radius is about 0.4 of its atom's shortest bond.", "A label such as N1 counts that element's sites, in the structure's order.", "This is the lowest state found from seven collinear starts.", "Without a U, the gap in r²SCAN+rVV10 of a compound with moments on an open d shell can be several times too narrow."], "caution": "Some of these results are doubtful; see the notes after them.", "structure": {"cell": {"a": 6.112, "b": 11.122, "c": 10.392, "beta": 108.89}, "sites": [["Ni", "2a", 0, 0, 0], ["C", "4e", 0.0423, 0.2475, 0.5691], ["C", "4e", 0.1122, 0.1277, 0.5833], ["C", "4e", 0.1233, 0.7023, 0.3733], ["C", "4e", 0.2783, 0.2168, 0.9421], ["C", "4e", 0.3464, 0.1629, 0.4566], ["O", "4e", 0.2469, 0.5248, 0.6869], ["N", "4e", 0.1272, 0.1744, -0.0013], ["N", "4e", 0.1913, 0.5881, 0.3971], ["N", "4e", 0.2237, 0.7453, 0.7916], ["N", "4e", 0.2642, 0.0854, 0.5278], ["N", "4e", 0.337, 0.5701, 0.3272], ["N", "4e", 0.356, 0.6699, 0.2641], ["H", "4e", 0.0413, 0.0657, 0.6401], ["H", "4e", 0.2447, 0.6054, 0.7279], ["H", "4e", 0.3467, 0.1537, 0.8852], ["H", "4e", 0.4038, 0.5093, 0.6856], ["H", "4e", 0.4689, 0.1293, 0.4098]], "relaxed_in": "r²SCAN+rVV10", "starting_structure": "a measured one from the Crystallography Open Database"}, "values": {"magnetic_order": "ferromagnetic", "kind_of_order_is_decided_in_this_method": false, "net_moment_μB_per_formula_unit": 2.0, "magnetisation_T": 0.07, "site_moments_μB": {"Ni": 1.65, "N1": 0.04, "N2": 0.04}}, "ground_state": {"method": "r²SCAN+rVV10", "program": "dft", "energy_above_hull_meV_per_atom": 238}, "notes_on_the_results": {"notes": ["The lowest orders that were compared lie within 1 meV per magnetic atom of each other, so in this method the crystal would order only below about 10 K, if at all, unless other pairs of spins couple more strongly.", "Its volume ends 6% smaller than in the measured structure from which it began. The calculation leaves out thermal and zero-point expansion.", "The magnetic order is undecided, since the lowest states are too close to rank with confidence. One of them has opposed spins and no net moment, and the values are for another."]}}